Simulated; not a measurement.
{"formula": "CsBa2Ta3O10", "space_group": "P4/mmm", "property": "point defect", "of": {"defect": "O vacancy", "site": ["O", "2h", 0.5, 0.5, 0.1001]}, "method": {"name": "HSE06 supercell at one k-point, with the atoms held where r²SCAN left them after a search in PBEsol, and corrected for its size", "program": "VASP 6.6.1, with our DFT code for the band gap and the permittivities, and pydefect 0.10.1 for the correction", "known_error": "Seven anion vacancies' levels were 0.5 eV from measured ones on average."}, "notes": ["Charges from +2 to 0 were calculated, in a supercell of 128 atoms whose images lie 11.2 Å apart. There, at one mean-value k-point, away from Γ, VASP relaxed six defect structures with PBEsol, and then, with r²SCAN, the best at each charge that the defect held. A relaxation stops, often at its first step in the second functional, once it is predicted to gain under 4 meV more in the first or 8 meV in the second, and that gain is counted. One that runs out of steps may have up to 50 meV left. The size correction (after Kumagai and Oba) uses a static permittivity of 15 to 35 by axis. Of three sites it is on the one that is lowest at a charge of +2, by 0.94 and 1.99 eV in PBEsol. Its other charges were started only there, and on another site its levels may differ. Of the four sites that O has, only three were calculated.", "A shallow level's depth isn't the hybrid's own, since the model takes its mass and permittivity from the study in r²SCAN. In such a compound of Ta, HSE06's gap may be too wide as well as too narrow, and the levels' depths err with it.", "The remaining notes are on the crystal's structure and ground state.", "The gap in r²SCAN is typically 20 to 30% too narrow, by our tests."], "caution": "Some of these results are doubtful; see the notes after them.", "values": {"host_band_gap_eV": 3.38, "stable_charges": [2, 1, 0], "further_charges_may_be_stable": true, "transition_levels": [{"charges": "+2/+1", "above_valence_band_eV": 3.34, "below_conduction_band_eV": 0.04, "kind": "shallow donor"}, {"charges": "+1/0", "above_valence_band_eV": 3.38, "below_conduction_band_eV": 0.0, "kind": "shallow donor"}]}, "structure": {"cell": {"a": 3.963, "c": 15.901}, "sites": [["Cs", "1a", 0, 0, 0], ["Ba", "2g", 0, 0, 0.3566], ["Ta", "1d", 0.5, 0.5, 0.5], ["Ta", "2h", 0.5, 0.5, 0.2109], ["O", "2e", 0, 0.5, 0.5], ["O", "2h", 0.5, 0.5, 0.1001], ["O", "2h", 0.5, 0.5, 0.376], ["O", "4i", 0, 0.5, 0.2357]], "relaxed_in": "r²SCAN", "starting_structure": "a calculated one, made by putting other elements into a structure from the Materials Project or the Crystallography Open Database and relaxing it with the learned potential PET-OMat"}, "ground_state": {"method": "r²SCAN", "program": "our DFT code", "energy_above_hull_meV_per_atom": 0, "magnetic_order": "none"}, "notes_on_the_results": {"notes": ["VASP then ran HSE06 on two of the defect's structures and on the perfect cell, with the atoms held. Those are the states that were stable in r²SCAN or might become so, and the hybrid hasn't tested any other charge. The valence-band top is the perfect cell's highest level, moved by r²SCAN's step from its k-point to the true top, and the gap of 3.4 eV is HSE06's by our DFT code. These values leave out spin–orbit coupling, which hardly changes the ground state's gap.", "As the Fermi level rises through the gap, the defect's charge goes from +2 to +1, then 0. (+2/+1) is shallow: no deeper state of its electron was found, and a hydrogen-like model with a calculated band mass of 0.44 free-electron masses binds it by roughly 0.035 eV. (+1/0) is shallow: no deeper state of its electron was found, and a hydrogen-like model with a calculated band mass of 0.44 free-electron masses binds it by under 0.01 eV. No negative state was found to be stable in the gap.", "Counting from the valence-band top, the study from r²SCAN's energies, in the same gap, has (+2/+1) shallow, about 0.035 eV from the conduction-band bottom by a hydrogen-like model; (+1/0) shallow, under 0.01 eV from the conduction-band bottom by a hydrogen-like model.", "At a charge of +2, its nearest Ta (at first 1.76 Å away) moves about 0.55 Å outwards.", "In HSE06 some of the charge is in a band at a charge of +1, so that state is left out.", "No run was made at a negative charge, since the search stops where PBEsol shows no level of the defect's own for more electrons, so such a state isn't ruled out.", "These further numbers aren't settled. A state at a charge of +1 isn't counted, since some of the charge is in a band. If it is counted, then by HSE06's own states, at +2 and +1, (+2/+1) lies 0.35 eV inside the conduction band. The energy of so spread an electron depends on the cell. At its one k-point, the perfect crystal's lowest empty level lies 0.39 eV above the conduction-band bottom, and the electron gains up to 0.07 eV by exchange with itself."]}, "run_times": {"this_property": ["Our DFT code, HSE06 single point with band energies (16 atoms, 36 k-points, bands at 3 k-points): 77 s on 16 vCPUs (Intel Xeon).", "Our DFT code, r²SCAN single point with band energies (16 atoms, 98 k-points, bands at 4 k-points): 19 s on 4 vCPUs (Intel Xeon).", "Our DFT code, r²SCAN DFPT Γ-point phonons, permittivity and Born charges with their ground state (16 atoms, 64 k-points, further k-points of its own for the field's response): 50 s on 16 vCPUs (Intel Xeon).", "pydefect, finite-size charge corrections, 9 runs: 2 to 4 s each on 4 vCPUs, summing to 21 s.", "Its runs, timed or not, include those on the perfect crystal, and the semilocal search for the defect's structures."]}}